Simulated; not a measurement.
{"formula": "Ba5Hg2Sb4O2", "space_group": "C2/m", "property": "orbital make-up of the electronic states", "method": {"name": "r²SCAN+rVV10, with Löwdin's projections of the states", "program": "our DFT code", "known_error": "In our tests on 61 crystals, our DFT code and VASP agreed within 0.05 eV on a centre and 1 point on a share nine times in ten, but another choice of orbitals often changes a share by 10 to 60% of itself, and typically moves a centre by 0.1 eV, or by 0.3 for an early metal's d and 0.7 for a metal's p."}, "notes": ["Our DFT code projects the states on free atoms' orbitals, made orthogonal by Löwdin's method, and our own script averages over energy, so counts and shares are approximate.", "A shell's centre is the mean energy of the middle 80% of its filled states, over all its element's atoms, and its marks are the means around their 10% and 90% points. Its count includes its share of the bonds, so a formally empty shell has one too.", "What a shell has below the lowest energy that is counted, as in the 2s bands of N, O and F, is left out, so its count can be short.", "Densities of states are of both spins, and are converged to about 5%, except beside narrow peaks and in dips. Those at the Fermi level are averaged over about 0.1 eV, so beside a steep edge they take in its tail.", "The rest of the states lies in shells that aren't named, such as most elements' outer s, or in no orbital, as between the atoms. Most metals' empty p shells aren't projected on, so their neighbours' counts and shares take in part of that weight.", "The empty d shell of Ba is projected on for the shares, and not for the counts.", "The d shell of Ba is wide enough to take in part of the neighbours' states, so its weight at the Fermi level can be too high.", "These states are calculated without spin–orbit coupling, which would split Ba 5p, Hg 5d and Sb 5p."], "caution": "The crystal's structure or ground state is in some doubt; see the notes after the results.", "structure": {"cell": {"a": 17.016, "b": 5.003, "c": 12.271, "beta": 133.32}, "sites": [["Ba", "2a", 0, 0, 0], ["Ba", "4i", 0.0335, 0, 0.7096], ["Ba", "4i", 0.3042, 0, 0.6502], ["Hg", "4i", 0.2591, 0, 0.1272], ["Sb", "4i", 0.3658, 0, 0.0134], ["Sb", "4i", 0.3925, 0, 0.4388], ["O", "4i", 0.1258, 0, 0.3097]], "relaxed_in": "r²SCAN+rVV10", "starting_structure": "a calculated one, made by putting other elements into a structure from the Materials Project or the Crystallography Open Database and relaxing it with the learned potential PET-OMat"}, "values": {"filled_shells": {"Ba 5p": {"electrons_per_atom": 5.9, "centre_eV": -13.19, "lower_mark_eV": -13.7, "upper_mark_eV": -12.5}, "Hg 5d": {"electrons_per_atom": 9.9, "centre_eV": -7.5, "lower_mark_eV": -8.2, "upper_mark_eV": -7.0}, "Sb 5s": {"electrons_per_atom": 1.8, "centre_eV": -8.99, "lower_mark_eV": -10.4, "upper_mark_eV": -5.7}, "Sb 5p": {"electrons_per_atom": 4.3, "centre_eV": -1.93, "lower_mark_eV": -4.8, "upper_mark_eV": -0.6}, "O 2p": {"electrons_per_atom": 5.3, "centre_eV": -2.36, "lower_mark_eV": -2.9, "upper_mark_eV": -1.8}}, "states_at_the_fermi_level_per_eV_per_atom": 0.079, "mean_states_per_eV_per_atom_in_ranges_from_the_fermi_level": {"−1.5 to 0 eV": 0.4, "−0.3 to 0 eV": 0.16, "0 to 0.3 eV": 0.072, "0 to 1.5 eV": 0.15}, "shares_at_the_fermi_level_percent": {"Sb 5p": 59, "Ba 5d": 20, "O 2p": 3, "Hg 5d": 2, "Sb 5s": 1, "the rest": 15}, "states_at_the_fermi_level_per_eV_per_atom_of_its_element": {"Ba 5d": 0.041, "Hg 5d": 0.009, "Sb 5s": 0.003, "Sb 5p": 0.15, "O 2p": 0.014}}, "ground_state": {"method": "r²SCAN+rVV10", "program": "our DFT code", "energy_above_hull_meV_per_atom": 0, "magnetic_order": "none"}, "notes_on_the_results": {"notes": ["Energies are from the Fermi level, and states are counted down to −12 eV, or −17 for Ba 5p, Hg 5d and Sb 5s. A shell may have gaps between its marks, so its centre is a mean and needn't be a level. Weight in a distant band can pull a mark far out, and the centre too.", "Within 1.5 eV of the Fermi level the density of states, per eV and atom and averaged over about 0.1 eV, is highest (0.78) at the lower end of that range. Within 1.5 eV of the Fermi level it is lowest (0.062) at +0.05 eV.", "The remaining notes are on the crystal's structure and ground state.", "The ground state's bands, in r²SCAN+rVV10, touch or overlap only slightly, and that functional can close a real gap."]}, "run_times": {"this_property": ["Our DFT code, r²SCAN+rVV10 single point with density of states, 2 runs (13 atoms, 8×8×8 k-mesh, 14×14×14 k-mesh for the density of states): 2.1 to 2.2 min each on 16 vCPUs (AMD EPYC).", "Of these, the runs added for the analysis of the shells (methods run: r²SCAN+rVV10) used 34 vCPU-minutes.", "Of these, the runs added for the analysis of the Fermi level (methods run: r²SCAN+rVV10) used 36 vCPU-minutes.", "A calculation may also rest on runs that weren't added for it."]}}